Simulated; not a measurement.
{"material": "amorphous Si₇₃Ca₁₆Al₁₁ oxide", "family": "silicate glasses and oxynitrides", "design": {"base": "Si", "second": "Ca", "second_percent": 16, "third": "Al", "third_percent": 11, "fourth": null, "fourth_percent": 0, "nitrogen": 0}, "nominal_atomic_percent": {"Al": 3.95, "Ca": 5.75, "O": 64.09, "Si": 26.21}, "method": "One cell of this glass, which learned potentials quenched from the melt and DFT then relaxed. One cell's values scatter about the glass's. Springs kept the hot anions from pairing. So fast a quench leaves more disorder than a real glass has, and the composition may really crystallise or unmix. VASP then calculated the cells in r²SCAN+rVV10 at one k-point, without spin. A cell counts as relaxed if no force is over 0.15 eV/Å. A learned potential proposes how the ions follow a strain or a field, and directions in which it slides are pinned. That can leave one cell's modulus a fifth too high. The moduli are Voigt's averages, an upper bound. Neighbours are counted within 1.32 times the cation's usual distance to its three nearest anions, and their means are over the cations. The mean bond length averages each kind of bond's median. The formation energy is from the elements' crystals and molecules, whose runs had their own cutoff and k-meshes, with no correction. The electrons' responses are plain r²SCAN's. The spectrum is of independent electrons on a finer mesh, with the empty bands raised by HSE06's shift. Tauc's line is fitted where α is 30,000 to 200,000 per cm, and no gap is given where it ends well below the cells' lowest transitions. The index is at 633 nm, from ε∞ in a finite field, with that spectrum's dispersion.", "check_against_measurements": {"summary": "Against measurements on dense films and bulk glasses of oxides and oxynitrides, this method's mean error, and its root-mean-square error in a change, were: density 1% low and 5% (45 cases); Young's modulus 18% low and 21% (29 cases); index 1% high and 3% (34 cases); dielectric constant κ 3% low and 37% (76 cases); Tauc gap 13% low and 23% (31 cases, and 1 with no value). Over amorphous materials of all sorts, they were 1% high and 2% for 50 bond lengths, and 1% high and 13% for 53 coordination numbers. No formation energy or thermal conductivity was compared.", "properties": {"density": {"bar": "met", "least_change_taken_as_resolved": "12%"}, "Young's modulus": {"bar": "missed, with an error in a change of 21% (23% among films), against a bar of 11% and 64% for predicting no change", "least_change_taken_as_resolved": "26%"}, "refractive index": {"bar": "missed, with an error in a change of 4.1% among films, against a bar of 3.5% and 19% for predicting no change", "least_change_taken_as_resolved": "7%"}, "dielectric constant κ": {"bar": "missed, with an error in a change of 37% (45% among films), against a bar of 15% and 90% for predicting no change", "least_change_taken_as_resolved": "57%"}, "Tauc gap": {"bar": "missed, with an error in a change of 23%, against a bar of 9% and 39% for predicting no change", "least_change_taken_as_resolved": "26%"}, "mean bond length": {"bar": "missed, with an error in a change of 2.7% among films, against a bar of 2% and 22% for predicting no change", "least_change_taken_as_resolved": "4%"}, "mean coordination number": {"bar": "missed, with an error in a change of 13% (15% among films), against a bar of 10% and 69% for predicting no change", "least_change_taken_as_resolved": "17%"}}}, "atoms_in_the_cell": {"Al": 4, "Ca": 6, "O": 66, "Si": 27}, "density_g_per_cm3": 2.448, "youngs_modulus_gpa": 71.2, "mean_coordination": 4.324, "mean_bond_length_angstrom": 1.809, "formation_energy_ev_per_atom": -3.051, "bulk_modulus_gpa": 50.663, "shear_modulus_gpa": 28.125, "failures": [], "structure_from_the_learned_potential": {"cubic_cell_side_angstrom": 11.379, "positions_angstrom": {"Al": [[1.146, 1.676, 4.678], [6.08, 9.744, 8.39], [2.976, 5.028, 1.122], [2.13, 8.225, 1.734]], "Ca": [[9.066, 10.005, 9.273], [8.966, 3.225, 2.718], [3.15, 11.078, 6.112], [2.833, 0.382, 1.994], [7.51, 5.325, 6.153], [5.931, 1.88, 8.13]], "O": [[4.954, 6.105, 6.257], [6.481, 5.558, 2.453], [6.636, 6.816, 7.745], [1.003, 2.03, 1.624], [10.684, 0.382, 8.365], [5.462, 10.426, 0.665], [9.842, 1.977, 6.47], [9.075, 6.978, 9.154], [6.032, 3.956, 11.036], [9.718, 1.105, 1.523], [8.678, 8.699, 5.555], [3.406, 9.467, 1.865], [0.37, 5.938, 4.445], [4.227, 8.421, 10.944], [5.653, 11.165, 9.405], [1.795, 4.094, 0.192], [5.26, 0.479, 6.409], [2.51, 0.768, 4.084], [7.67, 1.05, 5.432], [2.104, 6.964, 9.875], [7.473, 3.092, 7.161], [11.169, 10.748, 10.57], [1.057, 8.801, 0.515], [5.818, 1.473, 0.129], [8.154, 7.39, 1.6], [4.927, 8.771, 7.498], [8.374, 0.232, 10.63], [2.333, 4.728, 8.471], [1.384, 1.401, 9.804], [8.436, 3.557, 4.8], [7.294, 10.597, 7.384], [9.456, 6.144, 6.681], [0.303, 6.457, 8.136], [5.058, 4.238, 8.776], [10.383, 1.929, 10.526], [8.499, 9.512, 3.071], [11.031, 1.315, 3.747], [3.869, 3.695, 6.564], [2.845, 11.116, 8.265], [3.566, 2.252, 8.729], [1.17, 3.399, 4.784], [5.601, 7.983, 1.761], [10.394, 7.645, 2.915], [3.57, 0.486, 10.794], [1.618, 4.642, 2.509], [5.378, 4.294, 4.466], [4.156, 4.228, 2.106], [6.836, 6.103, 10.224], [6.445, 3.047, 2.219], [8.155, 2.674, 0.396], [2.952, 7.047, 7.382], [2.818, 6.818, 0.958], [11.315, 8.471, 5.241], [0.456, 10.958, 1.772], [4.597, 6.645, 9.211], [1.585, 7.971, 3.318], [10.616, 3.957, 1.541], [10.245, 8.594, 7.632], [9.873, 9.287, 0.848], [7.143, 8.737, 9.422], [6.57, 10.126, 4.824], [10.202, 10.729, 6.092], [0.91, 0.961, 6.285], [2.942, 5.348, 4.654], [4.177, 5.49, 11.094], [6.949, 7.604, 3.974]], "Si": [[6.78, 7.125, 2.416], [3.59, 3.791, 8.171], [9.095, 1.403, 0.002], [0.765, 3.689, 1.357], [9.272, 8.453, 2.098], [4.223, 4.88, 5.492], [7.43, 7.145, 9.12], [8.353, 2.457, 5.965], [3.506, 6.982, 10.657], [10.131, 9.13, 6.099], [0.232, 7.484, 3.991], [5.478, 5.195, 10.081], [11.348, 9.919, 0.579], [4.695, 9.045, 0.98], [5.183, 0.138, 10.889], [11.189, 1.031, 2.201], [1.49, 4.804, 4.157], [11.293, 0.822, 9.796], [6.693, 11.268, 5.998], [4.705, 7.151, 7.584], [10.132, 6.906, 7.863], [2.834, 0.874, 9.324], [5.541, 4.288, 2.842], [10.777, 0.712, 6.755], [7.652, 9.028, 4.378], [1.897, 6.335, 8.391], [6.557, 2.812, 0.582]]}}, "structure_relaxed_by_dft": {"cubic_cell_side_angstrom": 11.363, "positions_angstrom": {"Al": [[1.146, 1.675, 4.677], [6.074, 9.726, 8.371], [2.975, 5.021, 1.114], [2.121, 8.215, 1.73]], "Ca": [[9.035, 10.033, 9.23], [8.945, 3.218, 2.715], [3.156, 11.114, 6.117], [2.827, 0.387, 1.997], [7.507, 5.324, 6.133], [5.963, 1.891, 8.164]], "O": [[4.961, 6.076, 6.246], [6.476, 5.536, 2.463], [6.63, 6.79, 7.741], [1.002, 2.022, 1.623], [10.664, 0.398, 8.358], [5.494, 10.39, 0.666], [9.828, 1.993, 6.464], [9.068, 6.932, 9.127], [6.025, 3.953, 11.023], [9.701, 1.097, 1.521], [8.64, 8.707, 5.556], [3.394, 9.462, 1.849], [0.362, 5.933, 4.447], [4.214, 8.422, 10.907], [5.657, 11.136, 9.392], [1.795, 4.085, 0.19], [5.261, 0.523, 6.42], [2.513, 0.778, 4.083], [7.671, 1.059, 5.405], [2.095, 6.95, 9.852], [7.458, 3.1, 7.142], [11.149, 10.74, 10.557], [1.055, 8.779, 0.502], [5.815, 1.47, 0.126], [8.123, 7.385, 1.585], [4.939, 8.747, 7.473], [8.35, 0.254, 10.6], [2.329, 4.704, 8.464], [1.398, 1.391, 9.797], [8.428, 3.573, 4.785], [7.289, 10.596, 7.371], [9.448, 6.156, 6.629], [0.307, 6.435, 8.092], [5.056, 4.221, 8.766], [10.379, 1.938, 10.52], [8.471, 9.514, 3.061], [11.016, 1.305, 3.753], [3.861, 3.671, 6.555], [2.851, 11.071, 8.269], [3.578, 2.227, 8.727], [1.157, 3.394, 4.786], [5.557, 7.936, 1.752], [10.353, 7.631, 2.92], [3.579, 0.464, 10.795], [1.617, 4.637, 2.508], [5.367, 4.256, 4.464], [4.147, 4.211, 2.101], [6.828, 6.104, 10.227], [6.438, 3.025, 2.222], [8.152, 2.684, 0.4], [2.961, 7.019, 7.364], [2.815, 6.812, 0.957], [11.281, 8.466, 5.236], [0.454, 10.934, 1.773], [4.593, 6.624, 9.198], [1.57, 7.967, 3.311], [10.598, 3.946, 1.557], [10.218, 8.582, 7.629], [9.852, 9.277, 0.845], [7.151, 8.725, 9.396], [6.537, 10.132, 4.816], [10.18, 10.725, 6.09], [0.913, 0.968, 6.285], [2.938, 5.34, 4.652], [4.171, 5.484, 11.083], [6.924, 7.607, 3.961]], "Si": [[6.756, 7.108, 2.409], [3.588, 3.765, 8.165], [9.086, 1.41, 0.002], [0.764, 3.684, 1.356], [9.242, 8.445, 2.092], [4.218, 4.855, 5.485], [7.432, 7.128, 9.112], [8.344, 2.469, 5.948], [3.496, 6.975, 10.638], [10.099, 9.124, 6.097], [0.218, 7.479, 3.989], [5.47, 5.194, 10.066], [11.33, 9.898, 0.574], [4.685, 9.027, 0.97], [5.198, 0.123, 10.88], [11.171, 1.026, 2.204], [1.482, 4.8, 4.154], [11.284, 0.829, 9.787], [6.683, 11.278, 5.989], [4.714, 7.126, 7.568], [10.12, 6.887, 7.837], [2.846, 0.85, 9.325], [5.532, 4.265, 2.842], [10.759, 0.725, 6.748], [7.621, 9.033, 4.37], [1.895, 6.314, 8.369], [6.552, 2.811, 0.581]]}}, "run_times": ["melt and quench on the learned potential PET-MAD-S 1.6, 6 runs (98 to 103 atoms): 3,643 to 4,007 s each on 4 vCPUs (AMD EPYC, Intel Xeon).", "r²SCAN+rVV10 relaxation in VASP, 6 runs (98 to 103 atoms): 202 to 1,079 s each on 16 vCPUs (AMD EPYC, Intel Xeon).", "r²SCAN response to a field in VASP, 4 runs (98 to 100 atoms): 882 to 1,726 s each on 16 vCPUs (AMD EPYC, Intel Xeon).", "r²SCAN response to a field in VASP (again, by damped steps, as the Born charges had missed their sum rule), 3 runs (100 atoms): 2,547 to 3,346 s each on 16 vCPUs (AMD EPYC).", "r²SCAN+rVV10 force constants in VASP, 4 runs (98 to 100 atoms): 485 to 1,166 s each on 16 vCPUs (AMD EPYC).", "r²SCAN+rVV10 elastic constants in VASP, 6 runs (98 to 103 atoms): 692 to 1,265 s each on 16 vCPUs (AMD EPYC, Intel Xeon).", "HSE06 levels in VASP, 4 runs (98 to 100 atoms): 129 to 198 s each on 16 vCPUs (AMD EPYC, Intel Xeon).", "r²SCAN optical spectrum in VASP, 4 runs (98 to 100 atoms): 388 to 787 s each on 16 vCPUs (AMD EPYC, Intel Xeon)."]}